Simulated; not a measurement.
{"material": "amorphous SiO₂/largely crystalline HfO₂ with an oxide layer of 75% W and 25% Pb", "family": "dipole layers between amorphous silica and largely crystalline hafnia", "design": {"dopant": "Pb", "codopant": "W", "share": 75}, "added_cations_1e14_per_cm2": {"Pb": 1.81, "W": 5.44}, "method": "Learned potentials made this structure. NEP89 quenched the two films, and PET-MAD relaxed them, and then, with every mass set to 25 u, melted the middle of the stack at 5000 K, held it at 3200 K for 4.5 ps, cooled it to 1400 K in 9 ps and then to 100 K, and relaxed it. r²SCAN at 500 eV (PAW, Γ point, dipole correction) then relaxed it for up to 12 steps, towards 0.12 eV/Å. Atoms tagged 0 stayed where the potentials put them, and those tagged 2 moved as one body. The undoped stacks' and crystalline oxides' values were calculated beforehand in the DFT code, with the same PAW files. A threshold shift is the vacuum step of a blank, which is the same stack with a layer of HfO₂, less this stack's.", "check_against_measurements": "This method missed its check: for six elements, differences between mean shifts were 0.32 V off, where 0.25 was allowed and predicting no change gives 0.44. That supports a large change's direction, and not its size. The other quantities are unchecked. No measured shift was compared for Pb. No measured shift was compared for W.", "limits": "There is no silicon channel, gate metal or fixed charge, and the layer was put at the interface by hand. The potentials have no explicit long-range electrostatics. PET-MAD's energies favour large dipoles more than r²SCAN's do, so it probably exaggerates differences between layers. The slab's free faces can set its gap. The melt's height is fixed by an assumed volume for each oxide, which the added thickness mostly repeats.", "note": "This is one small glass. Its step scatters from glass to glass by 0.6 to 1.2 V, depending on the layer, so only the mean of many is a prediction. A state's shares are as the DFT code divides it among the atoms, and another division would give other shares.", "zero_of_the_shifts": "The blank only adds HfO₂ to HfO₂, which should shift nothing, yet its vacuum step lies 0.26 ± 0.05 V from that of the stack with no layer, for an unknown cause. So the zero of these shifts is unsure by about that much, and those from the blank were mostly more negative than the measured ones.", "threshold_shift_of_all_cells_V": {"mean": -0.523, "standard_error": 0.065, "cells": 128, "mean_from_the_stack_with_no_layer": -0.258}, "r2SCAN": {"vacuum_step_hafnia_less_silica_eV": -1.374, "slab_gap_eV": 2.821, "highest_filled_state_shares": {"O": 0.95, "Si": 0.0, "Hf": 0.05, "W": 0.0, "Pb": 0.0}, "lowest_empty_state_shares": {"O": 0.42, "Si": 0.0, "Hf": 0.01, "W": 0.57, "Pb": 0.0}, "threshold_shift_V": -0.625, "largest_force_left_eV_per_angstrom": 0.2, "dopants": {"Pb": {"effective_coordination_number": 2.98, "oxygen_bond_angstrom": 2.311, "share_of_its_oxygens_on_Si": 0.29, "share_of_its_oxygens_on_Hf": 0.29}, "W": {"effective_coordination_number": 4.21, "oxygen_bond_angstrom": 1.812, "share_of_its_oxygens_on_Si": 0.08, "share_of_its_oxygens_on_Hf": 0.6}}, "Si_O_Si_bridges": 46, "oxygens_on_one_Si": 4, "O_O_bonds": 0}, "HSE06_on_that_structure": {"vacuum_step_hafnia_less_silica_eV": -1.444, "slab_gap_eV": 3.809}, "structure_from_the_learned_potentials": {"cell_angstrom": [10.5, 10.5, 30.0], "elements": "O O O O Si O O Si O O O Si O O Si O O Si O O O O O O O O O O Si O Si O Si O O Si O Si O O O O Si O Si O O Si O O Si Si Si O O Si O O O O O Si Si O Si Si O Si Si Si O O O O O O O O O O O Hf Hf O Hf Hf O O O O O O O O O O O O O Hf O Hf O Hf O O O Hf O O O O Hf O O O O O Hf O Hf O Hf Hf Hf Hf Hf Hf Hf Hf O O O Hf Hf O O Hf O O O Hf O Hf W O W O O W O O O O O O O O O W Pb O O O W W O O O Pb O O", "tags": "1011110101001111001100110100100110001000100101010101011100000001010010011121111122212121112221212222221212111222111122121121111121221222222211121111111111111111111111111111", "positions_angstrom": [[1.251, 2.109, 9.449], [8.316, 8.392, 5.208], [5.301, 4.402, 11.325], [2.244, 0.842, 11.517], [1.707, 2.297, 10.991], [9.27, 4.594, 12.514], [6.318, 6.711, 5.03], [4.298, 3.652, 10.262], [1.421, 1.264, 5.283], [6.716, 0.704, 10.014], [6.534, 1.057, 5.708], [5.37, 5.598, 5.721], [4.569, 9.737, 10.081], [4.179, 4.806, 9.133], [9.391, 9.142, 12.404], [0.369, 2.709, 11.788], [9.181, 1.003, 5.35], [1.27, 0.757, 8.58], [8.398, 10.234, 11.816], [8.195, 2.325, 11.606], [0.269, 9.429, 5.484], [5.67, 9.144, 5.516], [9.061, 7.664, 11.884], [3.5, 7.459, 8.964], [2.613, 5.385, 7.324], [7.066, 6.31, 10.763], [7.86, 4.992, 7.886], [8.038, 2.604, 7.066], [5.767, 5.967, 11.692], [3.978, 0.631, 5.484], [2.709, 4.539, 5.94], [9.369, 6.335, 9.615], [3.921, 8.243, 10.348], [3.137, 3.019, 6.237], [5.168, 0.045, 7.782], [8.206, 8.943, 8.108], [1.16, 9.982, 9.559], [0.126, 0.5, 5.867], [1.202, 4.577, 5.348], [2.591, 0.856, 7.654], [2.89, 3.396, 11.066], [9.595, 8.329, 7.53], [6.825, 8.054, 5.791], [4.734, 7.164, 11.219], [2.78, 1.459, 6.152], [4.651, 2.115, 9.654], [8.992, 4.563, 5.546], [8.357, 7.207, 10.484], [10.44, 6.802, 5.556], [9.996, 9.029, 19.105], [10.389, 5.257, 6.029], [1.632, 9.885, 11.128], [3.793, 6.082, 8.165], [0.4, 9.596, 12.119], [9.374, 3.788, 9.852], [7.413, 0.941, 11.453], [3.939, 5.173, 5.052], [8.042, 10.459, 7.543], [7.034, 8.044, 7.42], [0.086, 0.824, 7.479], [4.993, 6.322, 7.122], [9.786, 8.22, 5.914], [7.77, 4.099, 6.536], [8.094, 8.624, 9.683], [9.235, 4.966, 8.755], [5.222, 0.564, 9.349], [6.305, 4.276, 5.878], [5.329, 0.082, 6.159], [9.418, 3.41, 11.453], [7.97, 1.132, 6.431], [10.423, 5.112, 7.663], [2.613, 8.623, 11.235], [9.911, 5.438, 19.349], [6.952, 1.203, 18.022], [5.686, 7.062, 24.916], [10.27, 7.006, 21.304], [4.364, 3.76, 21.255], [0.75, 3.706, 15.317], [1.811, 9.654, 17.997], [9.092, 1.783, 19.422], [8.449, 1.81, 23.154], [1.729, 8.807, 24.543], [4.315, 0.058, 23.443], [6.947, 6.859, 20.031], [9.562, 3.56, 23.443], [5.791, 5.293, 20.862], [5.727, 5.305, 22.96], [1.472, 3.388, 20.31], [4.711, 8.5, 19.118], [4.55, 7.04, 21.318], [8.128, 7.056, 24.969], [2.876, 0.058, 24.967], [3.2, 5.308, 23.155], [5.499, 3.304, 18.384], [0.435, 7.06, 24.915], [9.822, 3.702, 21.371], [5.686, 3.558, 24.918], [0.478, 8.806, 22.958], [2.876, 3.558, 24.97], [1.728, 5.308, 24.542], [8.127, 0.057, 24.967], [6.981, 8.807, 24.544], [7.31, 9.923, 20.497], [1.729, 1.806, 24.543], [2.062, 5.713, 20.351], [0.477, 5.308, 22.956], [9.761, 0.052, 21.372], [0.511, 9.021, 20.886], [4.448, 10.219, 21.11], [3.199, 1.809, 23.154], [8.451, 8.807, 23.154], [8.448, 5.309, 23.153], [7.938, 6.568, 18.195], [5.757, 1.742, 15.377], [2.33, 8.487, 20.323], [1.564, 0.403, 20.42], [8.127, 3.559, 24.97], [5.727, 1.8, 22.961], [5.585, 8.536, 17.098], [0.476, 1.799, 22.959], [3.366, 3.667, 19.56], [7.208, 3.991, 20.513], [6.979, 1.806, 24.545], [5.829, 8.73, 20.86], [3.27, 10.28, 19.43], [3.302, 7.026, 19.35], [0.164, 1.832, 20.746], [4.995, 1.702, 17.358], [4.314, 3.559, 23.447], [7.511, 3.113, 18.83], [2.876, 7.057, 24.968], [5.727, 8.806, 22.96], [0.906, 0.889, 15.202], [9.565, 0.059, 23.441], [6.979, 5.308, 24.545], [3.199, 8.808, 23.153], [0.436, 3.56, 24.912], [4.314, 7.06, 23.444], [5.687, 0.059, 24.916], [0.435, 0.058, 24.915], [6.234, 0.808, 12.615], [8.284, 10.389, 18.913], [6.566, 6.739, 16.7], [9.565, 7.058, 23.441], [5.52, 0.366, 14.261], [4.51, 10.283, 17.508], [3.024, 5.721, 16.381], [3.561, 1.743, 18.956], [3.928, 7.168, 17.104], [0.554, 8.407, 17.493], [9.338, 10.206, 16.926], [3.85, 0.218, 14.016], [8.726, 1.134, 14.687], [0.804, 2.151, 17.755], [9.544, 7.28, 17.273], [1.626, 7.005, 17.942], [1.848, 6.166, 15.172], [6.048, 6.115, 13.249], [7.983, 4.628, 17.701], [0.347, 5.216, 20.787], [6.53, 5.022, 15.058], [0.662, 8.782, 15.755], [4.294, 4.921, 15.472], [2.527, 4.435, 17.57], [9.812, 10.418, 15.237], [1.495, 2.358, 16.197], [9.256, 9.094, 14.036], [5.993, 9.39, 15.203], [4.489, 5.422, 19.259], [10.073, 5.497, 14.356], [3.278, 2.243, 16.204], [7.276, 8.784, 18.038]]}, "structure_after_r2SCAN": {"cell_angstrom": [10.5, 10.5, 30.0], "elements": "O O O O Si O O Si O O O Si O O Si O O Si O O O O O O O O O O Si O Si O Si O O Si O Si O O O O Si O Si O O Si O O Si Si Si O O Si O O O O O Si Si O Si Si O Si Si Si O O O O O O O O O O O Hf Hf O Hf Hf O O O O O O O O O O O O O Hf O Hf O Hf O O O Hf O O O O Hf O O O O O Hf O Hf O Hf Hf Hf Hf Hf Hf Hf Hf O O O Hf Hf O O Hf O O O Hf O Hf W O W O O W O O O O O O O O O W Pb O O O W W O O O Pb O O", "tags": "1011110101001111001100110100100110001000100101010101011100000001010010011121111122212121112221212222221212111222111122121121111121221222222211121111111111111111111111111111", "positions_angstrom": [[1.233, 2.106, 9.451], [8.316, 8.392, 5.208], [5.235, 4.393, 11.346], [2.098, 0.838, 11.562], [1.633, 2.302, 11.005], [9.197, 4.766, 12.297], [6.318, 6.711, 5.03], [4.239, 3.645, 10.271], [1.421, 1.264, 5.283], [6.726, 0.795, 9.891], [6.534, 1.057, 5.708], [5.37, 5.598, 5.721], [4.607, 9.739, 10.088], [4.153, 4.801, 9.14], [9.285, 9.234, 12.274], [0.296, 2.758, 11.784], [9.181, 1.003, 5.35], [1.27, 0.757, 8.58], [8.58, 10.43, 11.494], [8.116, 2.456, 11.569], [0.269, 9.429, 5.484], [5.67, 9.144, 5.516], [8.875, 7.723, 11.883], [3.524, 7.46, 8.975], [2.613, 5.385, 7.324], [6.998, 6.263, 10.665], [7.86, 4.992, 7.886], [8.038, 2.604, 7.066], [5.754, 5.944, 11.679], [3.978, 0.631, 5.484], [2.709, 4.539, 5.94], [9.355, 6.326, 9.639], [3.936, 8.252, 10.36], [3.137, 3.019, 6.237], [5.168, 0.045, 7.782], [8.206, 8.943, 8.108], [1.141, 9.982, 9.562], [0.126, 0.5, 5.867], [1.202, 4.577, 5.348], [2.591, 0.856, 7.654], [2.836, 3.381, 11.08], [9.595, 8.329, 7.53], [6.825, 8.054, 5.791], [4.721, 7.166, 11.257], [2.78, 1.459, 6.152], [4.587, 2.108, 9.663], [8.992, 4.563, 5.546], [8.284, 7.181, 10.454], [10.44, 6.802, 5.556], [9.356, 9.388, 18.952], [10.389, 5.257, 6.029], [1.578, 9.858, 11.141], [3.793, 6.082, 8.165], [0.363, 9.436, 12.118], [9.393, 3.746, 9.776], [7.43, 1.037, 11.32], [3.939, 5.173, 5.052], [8.042, 10.459, 7.543], [7.034, 8.044, 7.42], [0.086, 0.824, 7.479], [4.993, 6.322, 7.122], [9.786, 8.22, 5.914], [7.77, 4.099, 6.536], [8.047, 8.603, 9.668], [9.235, 4.966, 8.755], [5.206, 0.58, 9.334], [6.305, 4.276, 5.878], [5.329, 0.082, 6.159], [9.376, 3.482, 11.389], [7.97, 1.132, 6.431], [10.423, 5.112, 7.663], [2.626, 8.651, 11.23], [9.267, 5.966, 19.139], [6.335, 1.578, 17.863], [5.025, 7.51, 24.684], [9.62, 7.454, 21.11], [3.694, 4.193, 21.008], [0.274, 4.141, 14.993], [1.139, 10.124, 17.827], [8.521, 2.231, 19.161], [7.788, 2.258, 22.922], [1.068, 9.255, 24.31], [3.654, 0.507, 23.211], [6.323, 7.295, 19.885], [8.901, 4.008, 23.211], [5.139, 5.723, 20.639], [5.066, 5.753, 22.728], [0.82, 3.833, 20.025], [4.087, 8.92, 18.908], [3.889, 7.473, 21.088], [7.467, 7.504, 24.737], [2.215, 0.506, 24.735], [2.539, 5.757, 22.923], [4.984, 3.799, 17.88], [-0.226, 7.508, 24.682], [9.179, 4.166, 21.127], [5.025, 4.006, 24.686], [-0.183, 9.254, 22.726], [2.215, 4.006, 24.738], [1.067, 5.756, 24.31], [7.466, 0.506, 24.735], [6.32, 9.255, 24.312], [6.648, 10.414, 20.361], [1.068, 2.254, 24.311], [1.416, 6.156, 20.158], [-0.184, 5.757, 22.724], [9.119, 0.503, 21.114], [-0.074, 9.499, 20.671], [3.808, 10.656, 20.873], [2.538, 2.258, 22.922], [7.79, 9.256, 22.922], [7.787, 5.757, 22.92], [7.385, 7.0, 18.066], [5.327, 2.153, 15.153], [1.725, 8.938, 20.096], [0.954, 0.866, 20.205], [7.466, 4.008, 24.738], [5.066, 2.248, 22.729], [5.016, 8.937, 16.953], [-0.185, 2.247, 22.726], [2.698, 4.111, 19.302], [6.525, 4.406, 20.212], [6.318, 2.254, 24.313], [5.199, 9.159, 20.644], [2.667, 10.74, 19.187], [2.671, 7.458, 19.136], [-0.459, 2.29, 20.526], [4.427, 2.1, 17.071], [3.653, 4.007, 23.215], [6.912, 3.539, 18.549], [2.215, 7.506, 24.736], [5.066, 9.254, 22.728], [0.189, 1.31, 14.808], [8.904, 0.507, 23.209], [6.318, 5.756, 24.313], [2.538, 9.256, 22.921], [-0.225, 4.008, 24.68], [3.653, 7.508, 23.212], [5.026, 0.507, 24.684], [-0.226, 0.506, 24.682], [6.266, 0.803, 12.454], [7.68, 10.813, 18.806], [5.934, 7.108, 16.654], [8.904, 7.507, 23.209], [5.429, 0.693, 14.106], [3.888, 10.686, 17.278], [2.348, 6.224, 16.1], [3.025, 2.214, 18.702], [3.276, 7.644, 16.843], [-0.083, 8.851, 17.304], [8.836, 10.578, 16.793], [3.809, 0.433, 13.678], [7.903, 1.258, 14.568], [0.255, 2.592, 17.377], [8.908, 7.75, 17.017], [0.983, 7.455, 17.77], [1.052, 6.684, 15.026], [6.174, 6.074, 13.207], [7.492, 5.063, 17.477], [-0.302, 5.693, 20.578], [5.848, 5.207, 15.236], [0.113, 9.237, 15.566], [3.556, 5.518, 15.043], [1.982, 4.933, 17.329], [9.212, 10.722, 15.06], [0.934, 2.732, 15.812], [8.817, 9.36, 13.834], [5.756, 9.775, 15.175], [3.866, 5.841, 19.038], [9.371, 5.897, 14.111], [2.718, 2.61, 15.864], [6.685, 9.186, 17.947]]}, "run_times": ["melt and quench of 2 cells with the learned potential PET-MAD, 64 runs (172 atoms): 2,232 to 5,396 s each on 4 vCPUs (AMD EPYC, Intel Xeon).", "r²SCAN relaxation, 128 runs (172 atoms): 120 to 1,000 s each on 16 vCPUs (AMD EPYC, Intel Xeon).", "HSE06 single point, 4 runs (172 atoms): 479 to 562 s each on 16 vCPUs (AMD EPYC)."]}